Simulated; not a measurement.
{"step": "Ru(PhEt)(chd)* → Ru(chd)* + PhEt*", "abbreviations": {"PhEt": "ethylbenzene, C8H10", "chd": "1,3-cyclohexadiene, C6H8"}, "face": "Ru(10-15)", "about": "Part of a network of reactions for the thermal atomic layer deposition of Ru on itself. The slab was cut from the crystal at rev-vdW-DF2's lattice (a = 2.711, c = 4.276 Å), and is 7.2 Å thick, with its lowest 50% of atoms held. It has narrow (0001) terraces, between steps of both close-packed sorts. In rev-vdW-DF2's tests of this slab with Cl, CO and an adatom, a finer k-mesh than the energies' moved an energy of adsorption by up to 0.01 eV (0.6%), a wider cell (where the site was the same) by 0.01 eV (0.6%), and more held layers by 0.13 eV (7.0%), where the percentages are of those energies' mean size.", "method": "Plane-wave PAW DFT in our DFT code. rev-vdW-DF2 made the structures and vibrations, from starts that learned potentials proposed, and r²SCAN+rVV10, optB88-vdW and RPBE are single points on those structures. optB88-vdW is close kin to rev-vdW-DF2, so their agreement shows little, and RPBE has no dispersion, so it binds large fragments too weakly. A star marks what is adsorbed. Each fragment is alone in its cell on a clean face, where a film that grows is crowded and rough. Energies are electronic, with no zero-point energy unless they say so. The slab is Ru100, with its lowest 50 atoms held, in a cell of 1.69 nm² by 25 Å, with a dipole correction. Its k-mesh is 2×2 shifted for structures and 2×2 shifted for energies, which are extrapolated from a Gaussian smearing of 0.2 eV. Each energy had a search for lower electronic states. rev-vdW-DF2's also tested for a magnet, and the other methods have spin only where it found one. Wavenumbers are with the slab held still, so by the reduced mass the stretch of a bond to one of its atoms is too low, by up to about half where that atom is much the lighter. Reactants and products are each at their lowest found, and apart, from runs that aren't among those timed here. For a metal complex that any cycle doses, a whole silane, H2, O2, O3 and N2O, that is only among the forms in which it lands from the gas. Free molecules and solids were relaxed in rev-vdW-DF2 too, in cells and meshes of their own, and each method has one cutoff for them and the slab. Atoms count as bonded within 1.22 times the sum of their covalent radii plus 0.1 Å, and hollows of different stacking aren't told apart.", "search": "The learned potential PET-MAD began 32 scans, and refined the lowest, which it also tried at 24 other places. Another learned potential climbed from 32 copies of the lowest tops. DFT tried 2 of the lowest paths, and a lower one may exist. Moves between sites and conformers are taken to be faster than the step. One calculator jumped between all these structures, which is the likely cause of any warning on its trajectory's energy.", "known_errors": ["Against 15 barriers of small molecules on Ru, Rh, Ir and NiAl, derived from measurements (three are those of functionals that match molecular beams, one of them RPBE), the mean absolute error was 0.41 eV (46% of the mean size) in rev-vdW-DF2, 0.50 (55%) in r²SCAN+rVV10, 0.35 (39%) in optB88-vdW and 0.16 (18%) in RPBE. On average rev-vdW-DF2 put the 7 from the gas 0.56 eV (77%) too low, the 5 splittings on the surface 0.29 eV (31%) too low and the 3 recombinations 0.28 eV (22%) too high. In rev-vdW-DF2, 29 differences between them of over 0.2 eV (0.87 on average) were 58% off, and 86% had the right sign. So rev-vdW-DF2 missed our pass mark (0.2 eV and 25%, with differences under 50% off and 85% right in sign). RPBE met it. Trends between faces are barely tested. No measured case had a halogen, a precursor or a large ligand, or was on Mo or a silicide.", "In all 26 whole reactions that were checked against tabulated enthalpies (of metal halides, carbonyls and RuO₄), all four methods put the way from the gaseous precursor to the film too far uphill, by a mean 1.6 to 1.9 eV a molecule (47% to 57% of the mean size). Their spread doesn't show this error, and how it's shared among the steps is unknown.", "A random 162 steps were searched again on PET-MAD alone, about three times as hard and from another seed. In rev-vdW-DF2 its top was over 0.1 eV lower (about 14% of a typical barrier) in 24, and that much higher in 11. Only 10 of the lower ones were converged saddles that lead to the products, and those were at most 0.5 eV lower.", "As a test of the program alone, VASP made r²SCAN+rVV10 single points on the same structures for 1099 steps of smaller fragments without spin. Its barriers differed from our DFT code's by a mean 0.004 eV (0.6% of their mean size), and by at most 0.03."], "outcome": "The top is a saddle that was converged on DFT's forces, with a negative curvature along its mode. DFT relaxations from its two sides gave the structures before and after it. Those could stop at 0.05 eV/Å, so either may be a shelf and no true minimum. The Ru–C distance is already 2.58 Å in the minimum before this saddle, as such a bond is stretched in the reactant too.", "top_above_the_reactants_eV": {"rev-vdW-DF2": 0.14, "r²SCAN+rVV10": 0.16, "optB88-vdW": 0.07, "RPBE": 0.07, "range": "0.09 eV, 82% of their mean size (0.09 eV without RPBE)"}, "top_above_the_free_molecule_eV": {"rev-vdW-DF2": -5.4, "r²SCAN+rVV10": -6.05, "optB88-vdW": -5.3, "RPBE": -2.34, "range": "3.71 eV, 78% of their mean size (0.75 eV without RPBE)", "signs": "agree"}, "reaction_energy_eV": {"rev-vdW-DF2": -0.61, "r²SCAN+rVV10": -0.73, "optB88-vdW": -0.58, "RPBE": -0.66, "range": "0.15 eV, 23% of their mean size (0.15 eV without RPBE)", "signs": "agree"}, "rates": {"about": "By transition-state theory, at kT/h over the highest in free energy of the top and the two sides, with no tunnelling, diffusion or count of equivalent paths. Where two fragments meet, a constant is per site, and is to be multiplied by both coverages. The adsorbate's atoms vibrate harmonically on a rigid slab, with imaginary modes and those under 50 cm⁻¹ raised to that, which understates the entropy of what is loosely bound.", "°C": [200, 300, 400], "forward": {"rev-vdW-DF2_zero_point_change_to_the_top_eV": 0.0, "rev-vdW-DF2_prefactor_over_the_top_at_300_°C_per_s": "8.9e+12", "log10_rate_constant_per_s": {"rev-vdW-DF2": [11.5, 11.8, 12.0], "r²SCAN+rVV10": [11.2, 11.5, 11.8], "optB88-vdW": [12.1, 12.3, 12.4], "RPBE": [12.1, 12.3, 12.4], "range": [0.9, 0.8, 0.6], "range_without_RPBE": [0.9, 0.8, 0.6]}}, "backward": {"rev-vdW-DF2_zero_point_change_to_the_top_eV": 0.0, "rev-vdW-DF2_prefactor_over_the_top_at_300_°C_per_s": "2.8e+12", "log10_rate_constant_per_s": {"rev-vdW-DF2": [4.5, 5.9, 6.9], "r²SCAN+rVV10": [2.9, 4.6, 5.8], "optB88-vdW": [5.4, 6.7, 7.6], "RPBE": [4.6, 6.0, 7.0], "range": [2.5, 2.1, 1.8], "range_without_RPBE": [2.5, 2.1, 1.8]}}, "from_the_gas": {"about": "Of an ideal gas that is trapped at every collision, and then either leaves or takes this step, on 15 sites a nm².", "collisions_per_site_and_s_at_10_Pa": [4800.0, 4300.0, 4000.0], "log10_chance_per_collision": {"rev-vdW-DF2": [0.0, 0.0, 0.0], "r²SCAN+rVV10": [0.0, 0.0, 0.0], "optB88-vdW": [0.0, 0.0, 0.0], "RPBE": [0.0, 0.0, 0.0], "range": [0.0, 0.0, 0.0], "range_without_RPBE": [0.0, 0.0, 0.0]}}}, "in_rev-vdW-DF2": {"apart": {"Ru(PhEt)(chd)*": "Ru to 5 Ru; C to 1 Ru (×8); C to 2 Ru", "Ru(chd)*": "Ru to 5 Ru; C to 1 Ru; C to 2 Ru", "PhEt*": "C to 1 Ru (×4)"}, "along_the_path": {"before": {"eV_against_the_top_on_the_structures_mesh": -0.12, "parting_Ru1–C16_Å": 2.58, "bonded": "Ru to 5 Ru; C to 1 Ru (×8); C to 2 Ru"}, "top": {"eV_against_the_top_on_the_structures_mesh": 0.0, "parting_Ru1–C16_Å": 3.17, "bonded": "Ru to 5 Ru; C to 1 Ru (×7); C to 2 Ru"}, "after": {"eV_against_the_top_on_the_structures_mesh": -0.08, "parting_Ru1–C16_Å": 3.75, "bonded": "Ru to 5 Ru; C to 1 Ru (×7); C to 2 Ru"}}, "at_the_top": {"bonds_to_the_slab_Å": {"Ru1–Ru(s)": [2.52, 2.54, 2.6, 2.61, 2.63], "C9–Ru(s)": [2.18], "C10–Ru(s)": [2.3], "C12–Ru(s)": [2.21], "C14–Ru(s)": [2.17], "C16–Ru(s)": [2.52], "C18–Ru(s)": [2.26], "C20–Ru(s)": [2.13], "C32–Ru(s)": [2.31, 2.36]}, "own_bonds_Å": {"C2–C6": 1.52, "C6–C9": 1.51, "C9–C10": 1.43, "C10–C12": 1.46, "C12–C14": 1.43, "C14–C16": 1.45, "C9–C18": 1.43, "C16–C18": 1.45, "Ru1–C22": 2.54, "C20–C22": 1.44, "Ru1–C24": 2.12, "C22–C24": 1.45, "C24–C26": 1.53, "C26–C29": 1.54, "C20–C32": 1.45, "C29–C32": 1.53}, "bader_charge_e": -0.63, "bader_charges_e": {"Ru1": 0.14, "C2": 0.02, "C6": 0.05, "C9": -0.08, "C10": -0.1, "C12": -0.1, "C14": -0.11, "C16": -0.12, "C18": -0.11, "C20": -0.12, "C22": -0.13, "C24": -0.16, "C26": 0.05, "C29": 0.04, "C32": -0.2}, "work_function_eV": {"clean": 4.87, "with_it": 3.95}, "d_band_centre_of_the_bonded_atoms_when_clean_eV": -1.41, "largest_move_of_a_slab_atom_Å": 0.18, "wavenumbers_cm-1": "55i 57 64 78 82 101 107 118 158 165 170 199 214 218 249 259 276 292 310 344 370 395 439 500 505 507 515 532 569 601 675 709 725 735 753 762 773 799 806 853 858 859 861 889 908 912 953 967 969 986 1004 1036 1041 1051 1062 1085 1096 1103 1152 1164 1183 1214 1247 1251 1270 1295 1303 1311 1316 1345 1357 1361 1370 1376 1407 1417 1422 1435 1437 1444 1446 2650 2678 2880 2898 2898 2912 2945 2958 2967 2977 2982 2989 3009 3041 3052 3071 3078 3081", "structure_Å": "Ru1 0.00 0.00 0.58; C2 -4.07 -6.11 2.80; H3 -3.69 -7.08 3.17; H4 -4.89 -5.80 3.46; H5 -4.47 -6.27 1.79; C6 -2.94 -5.08 2.80; H7 -2.57 -4.94 3.83; H8 -2.04 -5.50 2.26; C9 -3.29 -3.73 2.23; C10 -4.62 -3.28 1.95; H11 -5.44 -4.00 1.97; C12 -4.96 -1.87 2.02; H13 -5.99 -1.61 2.30; C14 -3.92 -0.89 2.11; H15 -4.09 0.09 2.57; C16 -2.57 -1.35 1.86; H17 -1.76 -0.65 2.11; C18 -2.26 -2.76 1.99; H19 -1.22 -3.04 2.13; C20 1.67 2.57 1.97; H21 2.61 3.10 2.08; C22 1.62 1.14 2.16; H23 2.58 0.61 2.28; C24 0.41 0.49 2.60; H25 0.56 -0.46 3.13; C26 -0.60 1.45 3.24; H27 -0.19 1.76 4.22; H28 -1.55 0.94 3.46; C29 -0.87 2.70 2.39; H30 -1.59 2.46 1.59; H31 -1.35 3.47 3.01; C32 0.42 3.29 1.80; H33 0.55 4.39 1.96; Ru(s) -0.75 1.19 -1.51; Ru(s) 0.61 -1.32 -1.51; Ru(s) -2.04 -1.10 -0.58; Ru(s) 1.22 2.24 -0.09; Ru(s) 2.50 -0.19 -0.13; Ru(s) -3.28 -3.39 0.08; Ru(s) -4.62 -0.92 0.06; Ru(s) 0.03 4.63 -0.11"}}, "notes": ["Whatever has over nine atoms other than H is in a wider cell than the rest. Each energy is taken against its own cell's clean slab."], "doubts": ["Some of these results are doubtful; see the notes after them."], "notes_on_the_results": {"doubts": ["Ru(PhEt)(chd)* is 0.23 eV higher in rev-vdW-DF2 in the lowest pose found with no bond past the usual limit.", "Ru(PhEt)(chd)* has a ring that lies on the slab, and holds its Ru by only one carbon, so it's well on the way to splitting."]}, "run_times": ["a search for a fragment's poses with the learned potential PET-MAD (133 atoms): 1,886 s on 16 vCPUs (AMD EPYC).", "a search for a step's saddles with the learned potential PET-MAD (133 atoms): 1,366 s on 16 vCPUs (AMD EPYC).", "rev-vdW-DF2 search for a saddle and its ends in our DFT code, with the learned potential PET-MAD choosing the steps, 3 runs (133 atoms): 1,021 to 1,604 s each on 16 vCPUs (AMD EPYC, Intel Xeon).", "rev-vdW-DF2 relaxation of a slab in our DFT code (100 atoms): 60 s on 16 vCPUs (AMD EPYC).", "rev-vdW-DF2 single point on a slab in our DFT code, with a search for lower electronic states, 3 runs (100 to 133 atoms): 44 to 1,410 s each on 16 vCPUs (AMD EPYC, Intel Xeon).", "r²SCAN+rVV10 single point on a slab in our DFT code, with a search for lower electronic states, 2 runs (100 to 133 atoms): 226 to 306 s each on 16 vCPUs (AMD EPYC).", "optB88-vdW single point on a slab in our DFT code, with a search for lower electronic states, 2 runs (100 to 133 atoms): 54 to 100 s each on 16 vCPUs (AMD EPYC).", "RPBE single point on a slab in our DFT code, with a search for lower electronic states, 2 runs (100 to 133 atoms): 59 to 73 s each on 16 vCPUs (Intel Xeon).", "searches for saddles and their ends with a learned potential, and not DFT (133 atoms): 44 s on one shared H100.", "rev-vdW-DF2 force constants of an adsorbate by finite differences in our DFT code, 6 runs (133 atoms): 1,157 to 2,371 s each on 16 vCPUs (AMD EPYC, Intel Xeon)."]}